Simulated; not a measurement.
{"formula": "C18H12ClCu2N4O2", "space_group": "Ama2", "property": "electric field gradients and quadrupole couplings", "method": {"name": "r²SCAN+rVV10", "program": "dft", "known_error": "In our tests on 74 crystals, none a known magnet or with a U, 83 quadrupole couplings lay typically 10% from the measured ones, but small ones can be far off, and in four salts with nearly degenerate d orbitals Fe's Mössbauer splittings were mostly 1.6 to 3 times too large."}, "notes": ["The gradients are for atoms at rest. Vzz is the tensor's principal value of largest size. A coupling is the size of eQVzz/h, for the isotope's tabulated quadrupole moment Q (Stone, IAEA, INDC(NDS)-0833, 2021). A site's number counts its element's sites in the structure's order.", "The gradients are those of the magnetic state, whose order, uneven filling of the orbitals or slight distortion can give a site a gradient or an asymmetry that the structure's symmetry forbids. Where it makes a site's atoms differ, the largest is given. An NQR line leaves out the hyperfine field of that order, which would split it.", "Our tests had no ²H, and no ¹⁴N in a molecule. Where water or a CH₃, NH₃ or NH₄ group turns, a measured coupling is an average, and can be far smaller.", "The remaining notes are on the crystal's structure and ground state.", "r²SCAN binds monovalent Cu in oxides too weakly against divalent Cu and the metal, by about 0.1 eV for each Cu atom in our test against measurement. So it makes Cu₂O unstable against CuO and Cu, though the real one is stable. r²SCAN binds monovalent Cu in halides too weakly against divalent Cu and the metal, by 0.3 to 0.5 eV for each Cu atom in our tests against measurement. So it makes the real CuCl, CuBr and CuI unstable, and halides with less Cu too stable.", "Without a U, the gap in r²SCAN+rVV10 of a compound with moments on an open d shell can be several times too narrow.", "r²SCAN+rVV10 can choose the wrong magnetic order, or give one to a crystal that really has none."], "caution": "Some of these results are doubtful; see the notes after them.", "structure": {"cell": {"a": 13.205, "b": 10.076, "c": 11.764}, "sites": [["Cu", "4a", 0, 0, -0.002], ["Cu", "4b", 0.25, 0.0781, 0.3025], ["C", "8c", 0.011, 0.3082, 0.9889], ["C", "8c", 0.0315, 0.225, 0.5934], ["C", "8c", 0.0523, 0.1474, 0.4031], ["C", "8c", 0.1354, 0.2161, 0.6083], ["C", "8c", 0.145, 0.4428, 0.2942], ["C", "8c", 0.1941, 0.0363, 0.0848], ["C", "8c", 0.1945, 0.1767, 0.5164], ["C", "8c", 0.1964, 0.4776, 0.3938], ["C", "8c", 0.1972, 0.4104, 0.1965], ["O", "8c", 0.1501, 0.062, 0.1791], ["N", "8c", 0.1423, 0.0078, 0.9914], ["N", "8c", 0.1524, 0.141, 0.4165], ["H", "8c", 0.0167, 0.2406, 0.1619], ["H", "8c", 0.0233, 0.1168, 0.3209], ["H", "8c", 0.0628, 0.4404, 0.2963], ["H", "8c", 0.0916, 0.3016, 0.9716], ["H", "8c", 0.1573, 0.3861, 0.1191], ["H", "8c", 0.17, 0.2433, 0.6888], ["Cl", "4b", 0.25, 0.3402, 0.8668]], "relaxed_in": "r²SCAN+rVV10", "starting_structure": "a measured one from the Crystallography Open Database"}, "values": {"sites": {"Cu1": {"Vzz_1e21_V_per_m2": -14.1, "asymmetry": 0.02, "Vzz_axis": "along a (towards a neighbouring N)", "isotope": "63Cu", "quadrupole_coupling_size_MHz": 75.2, "highest_NQR_line_MHz": 37.6}, "Cu2": {"Vzz_1e21_V_per_m2": -13.1, "asymmetry": 0.16, "Vzz_axis": "at 81° to its shortest bond (to O)", "isotope": "63Cu", "quadrupole_coupling_size_MHz": 69.7, "highest_NQR_line_MHz": 35.0}, "C1": {"Vzz_1e21_V_per_m2": 3.56, "asymmetry": 0.2}, "C2": {"Vzz_1e21_V_per_m2": 3.9, "asymmetry": 0.01}, "C3": {"Vzz_1e21_V_per_m2": 2.98, "asymmetry": 0.92}, "C4": {"Vzz_1e21_V_per_m2": 3.31, "asymmetry": 0.26}, "C5": {"Vzz_1e21_V_per_m2": 2.18, "asymmetry": 0.5}, "C6": {"Vzz_1e21_V_per_m2": 2.27, "asymmetry": 0.53}, "C7": {"Vzz_1e21_V_per_m2": -2.32, "asymmetry": 0.92}, "C8": {"Vzz_1e21_V_per_m2": -2.34, "asymmetry": 0.24}, "C9": {"Vzz_1e21_V_per_m2": 2.85, "asymmetry": 0.04}, "O": {"Vzz_1e21_V_per_m2": 10.8, "asymmetry": 0.58, "isotope": "17O", "quadrupole_coupling_size_MHz": 6.69, "highest_NQR_line_MHz": 1.9}, "N1": {"Vzz_1e21_V_per_m2": 3.86, "asymmetry": 0.73, "isotope": "14N", "quadrupole_coupling_size_MHz": 1.91, "highest_NQR_line_MHz": 1.78}, "N2": {"Vzz_1e21_V_per_m2": -5.76, "asymmetry": 0.06, "isotope": "14N", "quadrupole_coupling_size_MHz": 2.84, "highest_NQR_line_MHz": 2.18}, "H1": {"Vzz_1e21_V_per_m2": 2.82, "asymmetry": 0.05, "isotope": "2H", "quadrupole_coupling_size_MHz": 0.195, "highest_NQR_line_MHz": 0.148}, "H2": {"Vzz_1e21_V_per_m2": 2.78, "asymmetry": 0.05, "isotope": "2H", "quadrupole_coupling_size_MHz": 0.192, "highest_NQR_line_MHz": 0.146}, "H3": {"Vzz_1e21_V_per_m2": 2.88, "asymmetry": 0.07, "isotope": "2H", "quadrupole_coupling_size_MHz": 0.199, "highest_NQR_line_MHz": 0.153}, "H4": {"Vzz_1e21_V_per_m2": 2.63, "asymmetry": 0.05, "isotope": "2H", "quadrupole_coupling_size_MHz": 0.182, "highest_NQR_line_MHz": 0.139}, "H5": {"Vzz_1e21_V_per_m2": 2.94, "asymmetry": 0.06, "isotope": "2H", "quadrupole_coupling_size_MHz": 0.203, "highest_NQR_line_MHz": 0.155}, "H6": {"Vzz_1e21_V_per_m2": 2.62, "asymmetry": 0.08, "isotope": "2H", "quadrupole_coupling_size_MHz": 0.181, "highest_NQR_line_MHz": 0.139}, "Cl": {"Vzz_1e21_V_per_m2": 4.99, "asymmetry": 0.15, "isotope": "35Cl", "quadrupole_coupling_size_MHz": 9.86, "highest_NQR_line_MHz": 4.95}}}, "ground_state": {"method": "r²SCAN+rVV10", "program": "dft", "energy_above_hull_meV_per_atom": 223, "magnetic_order": "ferromagnetic", "kind_of_order_is_decided_in_this_method": false}, "notes_on_the_results": {"notes": ["By Löwdin's projections, Cu1's d orbitals hold 9.71 electrons, and dxy + dx²−y² − (dxz + dyz)/2 − dz² is +0.21, with z along the axis of Vzz; Cu2's d orbitals hold 9.29 electrons, and dxy + dx²−y² − (dxz + dyz)/2 − dz² is −0.57, with z along the axis of Vzz. These counts move charge from anions to cations, so they compare only between sites with like neighbours, and to about 0.03 electron. A positive imbalance makes Vzz more positive, but uneven p orbitals, which aren't counted, often outweigh it.", "Where the asymmetry is near 1, Vzz's sign and axis say little.", "The remaining notes are on the crystal's structure and ground state.", "Its volume ends 6% smaller than in the measured structure from which it began. The calculation leaves out thermal and zero-point expansion.", "The magnetic order is undecided, since the lowest states are too close to rank with confidence."]}, "run_times": {"this_property": ["r²SCAN+rVV10 single point with electric field gradients (78 atoms, 75 k-points, spin-polarised): 2.2 min on 16 vCPUs (AMD EPYC).", "r²SCAN+rVV10 single point (78 atoms, 75 k-points, spin-polarised): 3.0 min on 16 vCPUs (AMD EPYC).", "Together these used 83 vCPU-minutes."]}}